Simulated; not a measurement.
{"material": "amorphous SiO₂/largely crystalline HfO₂ with an oxide layer of 75% Ba and 25% Sr", "family": "dipole layers between amorphous silica and largely crystalline hafnia", "design": {"dopant": "Sr", "codopant": "Ba", "share": 75}, "added_cations_1e14_per_cm2": {"Ba": 5.44, "Sr": 1.81}, "method": "Learned potentials made this structure. NEP89 quenched the two films, and PET-MAD relaxed them, and then, with every mass set to 25 u, melted the middle of the stack at 5000 K, held it at 3200 K for 4.5 ps, cooled it to 1400 K in 9 ps and then to 100 K, and relaxed it. r²SCAN at 500 eV (PAW, Γ point, dipole correction) then relaxed it for up to 12 steps, towards 0.12 eV/Å. Atoms tagged 0 stayed where the potentials put them, and those tagged 2 moved as one body. The undoped stacks' and crystalline oxides' values were calculated beforehand in the DFT code, with the same PAW files. A threshold shift is the vacuum step of a blank, which is the same stack with a layer of HfO₂, less this stack's.", "check_against_measurements": "This method missed its check: for six elements, differences between mean shifts were 0.32 V off, where 0.25 was allowed and predicting no change gives 0.44. That supports a large change's direction, and not its size. The other quantities are unchecked. No measured shift was compared for Ba. Measured with Sr alone, in other stacks: the most negative of five caps of unknown dose (Kirsch et al., Applied Physics Letters, 2008), whose shifts were 0.25 to 0.6 V in size (Sivasubramani et al., VLSI Symposium 2007).", "limits": "There is no silicon channel, gate metal or fixed charge, and the layer was put at the interface by hand. The potentials have no explicit long-range electrostatics. PET-MAD's energies favour large dipoles more than r²SCAN's do, so it probably exaggerates differences between layers. The slab's free faces can set its gap. The melt's height is fixed by an assumed volume for each oxide, which the added thickness mostly repeats.", "note": "This is one small glass. Its step scatters from glass to glass by 0.6 to 1.2 V, depending on the layer, so only the mean of many is a prediction. A state's shares are as the DFT code divides it among the atoms, and another division would give other shares.", "zero_of_the_shifts": "The blank only adds HfO₂ to HfO₂, which should shift nothing, yet its vacuum step lies 0.26 ± 0.05 V from that of the stack with no layer, for an unknown cause. So the zero of these shifts is unsure by about that much, and those from the blank were mostly more negative than the measured ones.", "threshold_shift_of_all_cells_V": {"mean": -1.369, "standard_error": 0.078, "cells": 128, "mean_from_the_stack_with_no_layer": -1.104}, "r2SCAN": {"vacuum_step_hafnia_less_silica_eV": -0.719, "slab_gap_eV": 3.675, "highest_filled_state_shares": {"O": 0.94, "Si": 0.04, "Hf": 0.0, "Sr": 0.0, "Ba": 0.01}, "lowest_empty_state_shares": {"O": 0.46, "Si": 0.0, "Hf": 0.48, "Sr": 0.04, "Ba": 0.02}, "threshold_shift_V": -1.058, "largest_force_left_eV_per_angstrom": 0.093, "dopants": {"Ba": {"effective_coordination_number": 5.14, "oxygen_bond_angstrom": 2.701, "share_of_its_oxygens_on_Si": 0.64, "share_of_its_oxygens_on_Hf": 0.52}, "Sr": {"effective_coordination_number": 5.11, "oxygen_bond_angstrom": 2.483, "share_of_its_oxygens_on_Si": 0.45, "share_of_its_oxygens_on_Hf": 0.73}}, "Si_O_Si_bridges": 40, "oxygens_on_one_Si": 16, "O_O_bonds": 0}, "structure_from_the_learned_potentials": {"cell_angstrom": [10.5, 10.5, 30.0], "elements": "O O Si O Si Si Si O O O O Si O O O O O O O Si O Si O Si O Si Si O O Si O Si O O O O O Si O O Si O Si Si O O Si O O O O Si Si O O O Si O Si O O O O O O O O Si O Si Si O O O O O Hf O O Hf Hf Hf O O Hf O O O O O Hf O O Hf Hf Hf Hf O O O O O Hf O Hf O O O Hf O O O O O O O Hf Hf Hf Hf Hf O Hf Hf O O O O O O Hf O O Hf O O O Hf O O Hf O O O O Sr Ba O O O Ba O Ba O Ba O O Ba Sr Ba", "tags": "1010111001001001011010101001001001000011101110100000010011100111011000101121211111112112222112121211112112212112222211111121211111112111122111111111111111111111", "positions_angstrom": [[3.522, 1.098, 10.056], [4.858, 1.587, 7.765], [4.93, 6.754, 9.706], [4.294, 5.002, 6.843], [10.025, 0.679, 11.233], [2.492, 0.904, 11.352], [2.811, 4.39, 17.057], [9.667, 4.363, 6.248], [8.791, 8.791, 8.391], [0.993, 1.261, 10.82], [9.619, 6.216, 7.911], [8.195, 3.984, 6.868], [3.962, 5.928, 10.692], [8.882, 0.385, 5.296], [7.023, 5.058, 6.512], [9.979, 3.579, 10.581], [2.601, 3.229, 6.032], [2.528, 9.803, 11.76], [7.374, 3.078, 10.855], [2.325, 1.642, 6.133], [4.634, 3.4, 11.135], [7.65, 1.052, 6.142], [1.921, 4.293, 10.97], [9.894, 7.629, 8.647], [6.298, 6.984, 13.446], [5.708, 5.776, 7.1], [1.197, 8.036, 6.372], [1.442, 7.604, 12.78], [0.794, 8.129, 7.969], [0.125, 5.529, 6.817], [8.386, 7.92, 14.908], [8.999, 10.402, 8.397], [2.305, 1.253, 7.736], [0.689, 3.522, 13.188], [0.942, 1.291, 5.39], [7.701, 0.554, 7.694], [5.988, 5.991, 8.688], [3.509, 1.893, 8.642], [6.668, 9.527, 12.478], [5.803, 7.645, 10.815], [3.503, 4.469, 11.408], [0.524, 9.231, 5.519], [6.772, 7.984, 12.154], [1.245, 9.159, 12.596], [9.103, 1.385, 12.29], [8.339, 3.732, 8.465], [0.488, 4.168, 11.726], [3.242, 3.494, 8.652], [4.696, 9.592, 7.208], [5.389, 7.23, 6.438], [7.774, 2.646, 6.089], [4.857, 0.524, 6.507], [4.173, 8.086, 7.116], [8.237, 5.513, 10.418], [3.883, 7.493, 8.61], [3.593, 0.827, 5.524], [8.452, 3.918, 10.082], [8.229, 7.85, 18.125], [9.249, 6.49, 11.2], [1.544, 5.079, 7.477], [6.196, 0.616, 5.609], [10.381, 9.662, 11.817], [8.326, 7.54, 11.987], [10.156, 7.358, 10.191], [0.556, 6.672, 5.751], [9.097, 0.466, 9.883], [3.416, 4.811, 13.015], [10.387, 0.167, 5.876], [2.803, 8.039, 6.255], [2.924, 4.26, 7.247], [7.35, 6.688, 14.82], [10.269, 0.291, 7.487], [0.263, 4.839, 20.383], [8.435, 1.106, 21.87], [6.03, 4.6, 22.88], [2.927, 1.737, 12.619], [1.756, 6.346, 23.857], [3.388, 4.486, 20.058], [1.982, 4.387, 15.656], [1.751, 5.946, 19.761], [3.734, 7.542, 17.136], [2.465, 3.019, 14.149], [3.729, 3.06, 17.528], [8.408, 8.107, 21.913], [9.441, 1.097, 23.634], [2.608, 2.798, 22.05], [10.114, 10.008, 19.604], [6.029, 1.099, 22.887], [8.227, 2.847, 23.981], [3.085, 8.098, 23.818], [6.918, 6.352, 22.262], [9.764, 2.619, 19.273], [1.652, 4.565, 18.191], [1.756, 9.843, 23.86], [3.91, 8.114, 21.927], [6.919, 2.848, 22.262], [2.25, 10.16, 15.735], [8.225, 6.342, 23.977], [3.122, 8.466, 20.019], [7.645, 6.343, 20.2], [1.982, 7.185, 18.024], [3.027, 9.752, 17.81], [9.442, 4.598, 23.622], [1.098, 9.824, 14.073], [6.965, 6.226, 18.114], [3.081, 1.095, 23.808], [0.004, 2.839, 22.918], [3.096, 8.136, 15.397], [6.919, 9.849, 22.265], [8.378, 4.493, 21.884], [4.999, 6.389, 21.423], [8.224, 9.843, 23.988], [0.003, 6.345, 22.921], [0.003, 9.843, 22.93], [6.028, 8.099, 22.889], [0.716, 4.592, 24.694], [4.026, 4.66, 22.002], [3.964, 1.09, 22.046], [5.04, 1.799, 16.137], [8.899, 4.329, 19.882], [8.585, 0.99, 19.582], [8.525, 4.98, 17.999], [9.441, 8.098, 23.63], [8.885, 8.246, 19.918], [3.083, 4.599, 23.806], [3.525, 1.163, 19.995], [0.705, 9.486, 16.908], [2.664, 9.907, 22.1], [5.456, 1.16, 18.247], [4.32, 0.086, 15.642], [4.478, 9.992, 19.209], [5.04, 9.837, 21.236], [0.715, 1.098, 24.704], [5.015, 3.006, 19.25], [5.905, 4.595, 18.628], [1.895, 1.598, 15.474], [5.022, 2.889, 21.34], [1.754, 2.844, 23.855], [0.714, 8.092, 24.702], [7.443, 9.803, 20.19], [1.266, 9.013, 18.731], [2.496, 6.341, 21.868], [0.284, 7.501, 19.821], [7.262, 2.737, 20.14], [5.317, 8.279, 18.231], [3.746, 7.213, 13.164], [0.252, 6.446, 14.785], [6.39, 6.718, 16.167], [3.88, 5.612, 16.986], [6.879, 1.793, 15.444], [6.302, 3.784, 13.179], [10.227, 5.608, 12.138], [9.074, 2.957, 16.41], [4.394, 3.028, 14.776], [7.0, 9.557, 16.689], [8.382, 0.867, 17.693], [8.073, 5.262, 14.656], [8.878, 10.318, 14.08], [1.565, 2.659, 19.839], [6.271, 0.966, 10.646]]}, "structure_after_r2SCAN": {"cell_angstrom": [10.5, 10.5, 30.0], "elements": "O O Si O Si Si Si O O O O Si O O O O O O O Si O Si O Si O Si Si O O Si O Si O O O O O Si O O Si O Si Si O O Si O O O O Si Si O O O Si O Si O O O O O O O O Si O Si Si O O O O O Hf O O Hf Hf Hf O O Hf O O O O O Hf O O Hf Hf Hf Hf O O O O O Hf O Hf O O O Hf O O O O O O O Hf Hf Hf Hf Hf O Hf Hf O O O O O O Hf O O Hf O O O Hf O O Hf O O O O Sr Ba O O O Ba O Ba O Ba O O Ba Sr Ba", "tags": "1010111001001001011010101001001001000011101110100000010011100111011000101121211111112112222112121211112112212112222211111121211111112111122111111111111111111111", "positions_angstrom": [[3.505, 1.116, 10.064], [4.858, 1.587, 7.765], [4.941, 6.78, 9.7], [4.294, 5.002, 6.843], [9.991, 0.686, 11.233], [2.457, 0.933, 11.348], [2.512, 4.561, 16.99], [9.667, 4.363, 6.248], [8.791, 8.791, 8.391], [0.954, 1.281, 10.812], [9.619, 6.216, 7.911], [8.195, 3.984, 6.868], [3.978, 5.976, 10.709], [8.882, 0.385, 5.296], [7.023, 5.058, 6.512], [9.922, 3.619, 10.542], [2.601, 3.229, 6.032], [2.494, 9.83, 11.735], [7.309, 3.136, 10.857], [2.325, 1.642, 6.133], [4.53, 3.438, 11.139], [7.65, 1.052, 6.142], [1.85, 4.402, 10.89], [9.894, 7.629, 8.647], [6.224, 7.026, 13.377], [5.708, 5.776, 7.1], [1.197, 8.036, 6.372], [1.402, 7.631, 12.768], [0.794, 8.129, 7.969], [0.125, 5.529, 6.817], [8.251, 8.025, 14.861], [8.999, 10.402, 8.397], [2.305, 1.253, 7.736], [0.602, 3.541, 13.088], [0.942, 1.291, 5.39], [7.701, 0.554, 7.694], [5.988, 5.991, 8.688], [3.509, 1.893, 8.642], [6.612, 9.582, 12.492], [5.814, 7.718, 10.755], [3.423, 4.538, 11.372], [0.524, 9.231, 5.519], [6.727, 8.05, 12.126], [1.213, 9.181, 12.554], [9.056, 1.375, 12.293], [8.339, 3.732, 8.465], [0.428, 4.236, 11.659], [3.242, 3.494, 8.652], [4.696, 9.592, 7.208], [5.389, 7.23, 6.438], [7.774, 2.646, 6.089], [4.857, 0.524, 6.507], [4.173, 8.086, 7.116], [8.186, 5.56, 10.388], [3.883, 7.493, 8.61], [3.593, 0.827, 5.524], [8.393, 3.959, 10.074], [7.907, 8.048, 18.051], [9.188, 6.537, 11.18], [1.544, 5.079, 7.477], [6.196, 0.616, 5.609], [10.344, 9.667, 11.789], [8.28, 7.6, 11.96], [10.143, 7.375, 10.19], [0.556, 6.672, 5.751], [9.073, 0.481, 9.877], [3.274, 4.87, 12.972], [10.387, 0.167, 5.876], [2.803, 8.039, 6.255], [2.924, 4.26, 7.247], [7.242, 6.771, 14.768], [10.269, 0.291, 7.487], [-0.138, 5.023, 20.268], [8.056, 1.29, 21.771], [5.649, 4.791, 22.784], [2.858, 1.767, 12.63], [1.375, 6.538, 23.76], [2.996, 4.671, 19.978], [1.752, 4.505, 15.555], [1.349, 6.116, 19.672], [3.392, 7.734, 17.195], [2.329, 3.111, 14.09], [3.436, 3.252, 17.471], [8.024, 8.318, 21.823], [9.06, 1.289, 23.538], [2.22, 2.977, 21.951], [9.752, 10.218, 19.523], [5.648, 1.291, 22.791], [7.846, 3.039, 23.885], [2.704, 8.289, 23.722], [6.537, 6.543, 22.165], [9.37, 2.806, 19.156], [1.303, 4.739, 18.073], [1.375, 10.035, 23.764], [3.539, 8.298, 21.844], [6.538, 3.04, 22.166], [2.103, 10.329, 15.709], [7.844, 6.533, 23.881], [2.828, 8.646, 19.9], [7.306, 6.546, 20.128], [1.565, 7.383, 17.951], [2.795, 9.879, 17.743], [9.062, 4.789, 23.526], [1.051, 9.875, 14.018], [6.606, 6.458, 18.06], [2.7, 1.287, 23.712], [-0.377, 3.031, 22.822], [2.956, 8.312, 15.403], [6.538, 10.041, 22.169], [7.99, 4.685, 21.793], [4.623, 6.577, 21.328], [7.843, 10.035, 23.891], [-0.378, 6.536, 22.825], [-0.378, 10.035, 22.834], [5.647, 8.291, 22.792], [0.335, 4.784, 24.598], [3.645, 4.855, 21.917], [3.579, 1.278, 21.954], [4.874, 2.014, 16.129], [8.487, 4.506, 19.786], [8.201, 1.16, 19.445], [8.147, 5.168, 17.922], [9.06, 8.289, 23.534], [8.546, 8.456, 19.838], [2.702, 4.791, 23.71], [3.174, 1.315, 19.884], [0.476, 9.773, 16.852], [2.268, 10.091, 21.993], [5.194, 1.37, 18.221], [4.164, 0.304, 15.619], [4.244, 10.196, 19.143], [4.662, 10.031, 21.174], [0.334, 1.289, 24.607], [4.668, 3.221, 19.198], [5.546, 4.829, 18.627], [1.662, 1.728, 15.406], [4.635, 3.078, 21.27], [1.374, 3.036, 23.758], [0.333, 8.283, 24.606], [7.034, 9.997, 20.082], [0.96, 9.228, 18.694], [2.116, 6.535, 21.772], [-0.053, 7.737, 19.79], [6.883, 2.93, 20.051], [5.075, 8.404, 18.161], [3.669, 7.21, 13.289], [0.1, 6.526, 14.739], [6.217, 6.808, 16.052], [3.548, 5.814, 16.95], [6.671, 2.036, 15.367], [6.186, 3.848, 13.17], [10.157, 5.652, 12.12], [8.833, 3.166, 16.377], [4.215, 3.239, 14.792], [6.669, 9.664, 16.462], [8.066, 0.969, 17.561], [7.993, 5.357, 14.622], [8.986, 10.424, 14.206], [1.187, 2.828, 19.741], [6.282, 0.967, 10.676]]}, "run_times": ["melt and quench of 2 cells with the learned potential PET-MAD, 64 runs (160 atoms): 3,698 to 8,943 s each on 4 vCPUs (AMD EPYC, Intel Xeon).", "r²SCAN relaxation, 128 runs (160 atoms): 133 to 767 s each on 16 vCPUs (AMD EPYC, Intel Xeon).", "HSE06 single point, 4 runs (160 atoms): 456 to 1,087 s each on 16 vCPUs (AMD EPYC, Intel Xeon)."]}